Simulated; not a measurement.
{"formula": "YPd14Bi", "space_group": "P4/mmm", "property": "relaxed structure and formation energy", "method": {"name": "r²SCAN", "program": "our DFT code", "known_error": "On alloys and other crystals with few anions or none in our tests, it missed measured formation enthalpies by 0.05 eV per atom and volumes by 1.5% on average. Its competing phases and elements may have used any of our builds. Put on one zero, their energies agreed within 0.13 meV per atom in nine of ten, but about one magnetic run in fifty ended in another state."}, "notes": ["A learned potential took the relaxation's first steps, and DFT finished it. No distortion of lower symmetry was looked for, except any that an order of spins or orbitals brings, so the crystal may be unstable against one.", "The values with spin–orbit coupling rest on a further run, with no atom moved. All the others leave it out. In our tests on six compounds, our DFT code and VASP differed by 0.01 eV per atom on average in the coupling's effect on the formation energy.", "The hull is built from a list of measured and predicted phases of these elements, in the same method. Most of those were relaxed by a learned potential and then loosely by DFT, which in a few left the potential's cell as it was.", "In our tests the cohesive energies of 22 transition metals missed by 0.4 eV per atom on average, and a compound carries its elements' errors in proportion.", "Without spin–orbit coupling, which lowers free atoms of Tl, Pb, Bi and Po, the cohesive energy is too high.", "The states at the Fermi level are averaged over about 0.1 eV.", "A label such as Pd1 counts that element's sites, in the structure's order.", "The formation energy is relative to hcp Y (ferromagnetic in r²SCAN, unlike the real metal; the moments lower that metal by about 40 meV per Y atom), fcc Pd (ferromagnetic in r²SCAN, unlike the real metal; the moments lower that metal by about 10 meV per Pd atom) and rhombohedral Bi.", "Our list of phases has no other structure of this formula, so none was compared."], "values": {"formation_energy_eV_per_atom": -0.273, "energy_above_hull_meV_per_atom": 27, "cohesive_energy_eV_per_atom": 4.26, "band_gap_eV": 0.0, "states_at_fermi_level_per_eV_per_atom": 1.03, "unenhanced_sommerfeld_coefficient_mJ_per_K2_per_mol_of_atoms": 2.44, "density_g_per_cm3": 11.58, "volume_Å3_per_atom": 16.02, "magnetic_order": "none", "formation_energy_with_spin_orbit_eV_per_atom": -0.257, "band_gap_with_spin_orbit_eV": 0.0, "states_at_fermi_level_with_spin_orbit_per_eV_per_atom": 1.04, "dimensions_of_bonding": 3, "is_polar": false, "nearest_neighbours_Å": {"Pd–Pd": 2.78, "Pd–Bi": 2.84, "Y–Pd": 2.84}, "neighbours": {"Y": "12 Pd (4 at 2.84 and 8 at 2.87 Å) [cuboctahedron]", "Pd1, Pd2 and Pd3": "12 Pd at 2.78 to 2.84 Å [cuboctahedron]", "Pd4": "2 Y at 2.84 Å, 2 Bi at 2.84 Å and 8 Pd at 2.87 Å [cuboctahedron]", "Pd5": "10 Pd at 2.78 to 2.87 Å, 1 Y at 2.87 Å and 1 Bi at 2.87 Å [cuboctahedron]", "Bi": "12 Pd (4 at 2.84 and 8 at 2.87 Å) [cuboctahedron]"}, "lowest_mixture_of_other_formulas": [{"formula": "YPd7", "space_group": "Fm-3m", "share_of_atoms": 0.5, "formation_energy_eV_per_atom": -0.448, "structure_is_by_analogy": true}, {"formula": "Pd13Bi2", "space_group": "P-1", "share_of_atoms": 0.469, "formation_energy_eV_per_atom": -0.161, "structure_is_from": "our own calculations"}, {"formula": "Pd", "share_of_atoms": 0.031}], "energy_above_that_mixture_meV_per_atom": 27}, "structure": {"cell": {"a": 5.687, "c": 7.926}, "sites": [["Y", "1a", 0, 0, 0], ["Pd", "1b", 0, 0, 0.5], ["Pd", "1d", 0.5, 0.5, 0.5], ["Pd", "2e", 0, 0.5, 0.5], ["Pd", "2f", 0, 0.5, 0], ["Pd", "8r", 0.2498, 0.2498, 0.2583], ["Bi", "1c", 0.5, 0.5, 0]], "relaxed_in": "r²SCAN", "before_relaxation": {"source": "a calculated one from the Alexandria database", "space_group": "P4/mmm", "cell": {"a": 5.76, "c": 7.963}, "sites": [["Y", "1a", 0, 0, 0], ["Pd", "1b", 0, 0, 0.5], ["Pd", "1d", 0.5, 0.5, 0.5], ["Pd", "2e", 0, 0.5, 0.5], ["Pd", "2f", 0, 0.5, 0], ["Pd", "8r", 0.2499, 0.2499, 0.2585], ["Bi", "1c", 0.5, 0.5, 0]]}}, "notes_on_the_results": {"notes": ["No lower state came from starting with parallel or opposed spins."]}, "run_times": {"relaxation_and_ground_state": ["The learned potential PET-MAD, first guess at the structure, which DFT may not use (16 atoms): 14 s on 4 vCPUs (AMD EPYC).", "Our DFT code, r²SCAN single point, 16 runs (16 atoms): from 8 s (150 k-points, light settings) to 51 s (150 k-points, spin-polarised, light settings) on 4 vCPUs, summing to 4.9 min.", "Our DFT code, r²SCAN single point, 6 runs: from 20 s (16 atoms, 150 k-points, spin-polarised, light settings) to 98 s (32 atoms, 90 k-points, spin-polarised, light settings) on 16 vCPUs, summing to 4.2 min.", "Our DFT code, r²SCAN relaxation (16 atoms, 150 k-points, 6 steps): 10 s on 16 vCPUs (Intel Xeon).", "Our DFT code, r²SCAN single point with band energies (16 atoms, 245 k-points, bands at 90 k-points): 14 s on 16 vCPUs (Intel Xeon).", "Our DFT code, r²SCAN single point with density of states (16 atoms, 72 k-points, 576-point k-mesh for the density of states): 8 s on 16 vCPUs (Intel Xeon).", "Our DFT code, r²SCAN+SOC single point with density of states (16 atoms, 72 k-points, 576-point k-mesh for the density of states): 22 s on 16 vCPUs (AMD EPYC).", "Together these used 1.7 vCPU-hours."]}}